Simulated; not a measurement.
{"formula": "La2ZnRhO6", "space_group": "R-3", "property": "a calculation that gave no result", "of": {"calculation": "magnetocrystalline anisotropy", "settings": {"functional": "r2SCAN", "self-consistent": false}}, "method": {"name": "magnetocrystalline anisotropy, for the crystal as relaxed in r²SCAN", "program": "dft"}, "notes": ["The remaining notes are on the crystal's structure and ground state.", "Without a U, r²SCAN can turn an insulating oxide or halide with moments into a metal.", "r²SCAN can give a metal moments that are too large, or that the real one lacks, and can choose the wrong order."], "caution": "The crystal's structure or ground state is in some doubt; see the notes after the results.", "structure": {"cell": {"a": 5.674, "c": 13.287}, "sites": [["La", "6c", 0, 0, 0.2509], ["Zn", "3a", 0, 0, 0], ["Rh", "3b", 0, 0, 0.5], ["O", "18f", 0.007, 0.4244, 0.2494]], "relaxed_in": "r²SCAN", "starting_structure": "a calculated one from the Alexandria database"}, "ground_state": {"method": "r²SCAN", "program": "dft", "energy_above_hull_meV_per_atom": 12, "magnetic_order": "ferromagnetic", "kind_of_order_is_decided_in_this_method": false}, "notes_on_the_results": {"notes": ["The anisotropy is not settled, since the spins' response to spin–orbit coupling could not be solved.", "The remaining notes are on the crystal's structure and ground state.", "The crystal lies 12 meV per atom above another structure of this formula, a measured one (COD 1521887) in space group P2_1/c.", "The magnetic order is undecided, since the lowest states are too close to rank with confidence.", "A distortion to a lower symmetry strains the crystal by up to 0.9% and shifts atoms by up to 0.05 Å, which is averaged out in the structure that is given.", "The ground state leaves out spin–orbit coupling, which is strong on Rh, and can change or remove the moments, and with them the order and any gap."]}, "run_times": {"this_calculation": ["r²SCAN single point with force-theorem magnetic anisotropy, stopped by an error (10 atoms, 7×7×7 k-mesh, spin-polarised): 66 s on 16 vCPUs (AMD EPYC)."]}}